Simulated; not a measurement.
{"formula": "CaInAlF6", "space_group": "P312", "property": "effective masses", "method": {"name": "r²SCAN without spin–orbit coupling or phonons, as the bare bands' conductivity masses, averaged over each edge's carriers at 300 K", "program": "The DFT code and BoltzTraP2 26.3.1", "known_error": "In our tests against HSE06 with spin–orbit coupling, r²SCAN's mean masses were 8% off for the electrons of 12 semiconductors and 13% off for the holes of nine, which were mostly too light."}, "notes": ["A carrier's mass is the harmonic mean over directions.", "The distance to the next band is the least at one k-point, among the states within 0.1 eV of the edge.", "Spin–orbit coupling on its heavy atoms can change the masses markedly.", "Coordinates of k are in the reciprocal axes of the conventional cell.", "The remaining notes are on the crystal's structure and ground state.", "The gap of a halide in r²SCAN is typically 25 to 35% too narrow, by our tests."], "structure": {"cell": {"a": 5.573, "c": 5.645}, "sites": [["Ca", "1a", 0, 0, 0], ["In", "1d", "1/3", "2/3", 0.5], ["Al", "1e", "2/3", "1/3", 0], ["F", "6l", 0.3904, 0.0725, 0.8172]], "relaxed_in": "r²SCAN", "starting_structure": "a calculated one from the Alexandria database"}, "values": {"electron_mass_mₑ": 0.99, "electron_masses_by_direction_mₑ": {"in the ab plane": 0.91, "along c": 1.2}, "electron_density_of_states_mass_mₑ": 2.1, "effective_density_of_conduction_states_at_300_K_per_cm3": 7.5e+19, "conduction_bottom_at": "M", "distance_to_the_next_conduction_band_eV": 1.07, "hole_mass_mₑ": 2.2, "hole_masses_by_direction_mₑ": {"in the ab plane": 2.3, "along c": 1.9}, "hole_density_of_states_mass_mₑ": 3.2, "effective_density_of_valence_states_at_300_K_per_cm3": 1.4e+20, "valence_top_at": "near k = (0.33, 0.33, 0.2)", "distance_to_the_next_valence_band_eV": 2.69}, "ground_state": {"method": "r²SCAN", "program": "dft", "energy_above_hull_meV_per_atom": 85, "magnetic_order": "none"}, "run_times": {"this_property": ["r²SCAN single point with band energies, 3 runs (9 atoms, 4×4×4 k-mesh): from 5 s (bands at 1 k-point) to 21 s (bands at 105 k-points) on 4 vCPUs (AMD EPYC), summing to 45 s.", "r²SCAN single point with band energies, 3 runs (9 atoms, 4×4×4 k-mesh): from 11 s (bands at 320 k-points) to 13 s (bands at 245 k-points) on 16 vCPUs (AMD EPYC), summing to 36 s.", "BoltzTraP2, band interpolation and Boltzmann transport (9 atoms, 2 bands, 375 irreducible k-points): 8 s on 4 vCPUs (AMD EPYC).", "Together these used 13 vCPU-minutes."]}}